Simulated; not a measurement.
{"reaction": "MgCp(SMe) → MgCp + SMe", "what": "Loss of SMe from (cyclopentadienyl)(methanethiolato)magnesium as a radical, in the gas", "ligands": {"Cp": "cyclopentadienyl", "SMe": "methanethiolato"}, "about": "Each species is calculated as one uncharged molecule in vacuum, in its lowest form found, whatever its form in a real solid, liquid or vapour. Molecules are chosen to fill series, and some have never been made.", "series": ["Loss of X from MgCpX as a radical, in the gas", "Loss of SMe from Mg(SMe)Z as a radical, in the gas"], "method": {"program": "Our DFT code, in Gaussian basis sets, with all electrons and scalar relativity (X2C).", "structures": "Shapes, conformers and spins were searched with the learned potential OrbMol-v2. The lowest few of each spin were then relaxed in PBE0-D3(BJ), which also gave the harmonic vibrations. That used x2c-TZVPPall on C and H, and the energies' basis on other atoms.", "energies": "Single points on those structures, each with a search for lower electronic states, in x2c-TZVPPall (quadruple zeta from K on) with added diffuse functions, and with no counterpoise correction. Open shells are unrestricted, and so is a singlet where that lowers it. Each species has the spin that is lowest in ωB97M-V, which is the main method. ωB97M(2) is a double hybrid.", "CCSD(T)": "On restricted Hartree–Fock orbitals, in x2c-TZVPPall, plus MP2's change on going to x2c-QZVPPall with added diffuse functions. Hf to Hg instead have cc-pwCVTZ-PP and cc-pwCVQZ-PP, with core potentials. The valence is correlated, with any shells just under it, and the rest is frozen. It isn't extrapolated to a complete basis.", "ωB97M-V in PySCF": "A repeat in a second code, PySCF, on the same structures, in def2-TZVPPD, which has core potentials beyond Kr and otherwise no relativity.", "thermal_terms": "An ideal gas at 1 bar, of rigid rotors with PBE0-D3(BJ)'s unscaled harmonic vibrations. The entropy of modes under about 100 cm⁻¹ is damped by Grimme's formula. Only one conformer counts, so entropies and free energies of floppy molecules are rough. All the methods share these terms, and the spin–orbit shift.", "charges_and_bond_orders": "Intrinsic charges and spin populations come from our DFT code's own form of intrinsic atomic orbitals, and bond orders are Wiberg–Mayer indices in similar orbitals.", "spin_orbit_coupling": "Only degenerate radicals' first-order lowering is counted, from their PBE0 orbitals, or for a free atom from our DFT code's built-in PBE atom."}, "check_against_measurements": "This reaction counts as unchecked, as the check had too few cases like it. On 36 measured main-group bond enthalpies (nearly all to H, halogens or alkyls, and none of them to Ga or In), ωB97M-V is off by a mean of 10 kJ/mol (3.1%), and passes the marks that were set beforehand.", "check_of_the_search": "Of 139 random reactions that were searched again, with 2.5 times the effort and other random starts, 0 of 263 species and 2 of 32 saddles came out over 4 kJ/mol lower. The largest fall in a barrier was 41 kJ/mol (13%). The reaction enthalpies moved by a mean of 0.1 kJ/mol (0.04%). That leaves out 1 whose repeat hadn't ended.", "products_less_reactants": {"enthalpy_at_298_K_kJ_per_mol": {"ωB97M-V": 324.4, "PBE0-D3(BJ)": 304.5, "r²SCAN-D4": 301.8, "ωB97M(2)": 306.9, "CCSD(T)": 315.6, "ωB97M-V in PySCF": 324.6}, "agreement": "The 6 values agree on its sign. They span 23 kJ/mol, or 7% of ωB97M-V's.", "its_parts_kJ_per_mol": {"ωB97M-V electronic energy": 336.0, "spin–orbit shift": -2.2, "PBE0-D3(BJ) zero-point energy": -9.2, "heating to 298 K": -0.1}, "PBE0-D3(BJ)_entropy_at_298_K_J_per_mol_K": 133, "ωB97M-V_Gibbs_energy_at_1_bar_kJ_per_mol": {"298 K": 285, "500 K": 254, "700 K": 224}, "D3(BJ)_dispersion's_part_of_PBE0's_value_kJ_per_mol": 8.5}, "the_broken_bond_in_PBE0-D3(BJ)": {"ligand": "SMe", "distances_Å": {"Mg–S": 2.292}, "bond_order": 0.54, "relaxed_force_constant_N_per_m": 159, "ligand's_intrinsic_charge_e": -0.7, "ligand's_Bader_charge_e": -0.81, "electronic_energy_to_part_the_unrelaxed_fragments_kJ_per_mol": 319, "their_relaxation_afterwards_kJ_per_mol": {"the rest": -1, "the ligand": -2}}, "ceilings_on_the_rate": {"method": "A rough ceiling, as no path was searched: the equilibrium constant, times the rate at which the two products would rejoin if every collision of hard spheres 5 Å across did so, and at most kT/h. A barrier to rejoining, a change of spin or the need to line up makes the real rate lower, perhaps by powers of ten. It's the forward rate alone, in the high-pressure limit, so a small molecule at a reactor's pressure can be far slower, and a surface far faster. The rates aren't checked against measurements, and an error of 10 kJ/mol changes one 8-fold at 300 °C. The methods share their entropies, whose error can be tenfold too, and isn't in the spread.", "200 °C": {"log10_of_the_rate_per_s": {"ωB97M-V": -18.7, "PBE0-D3(BJ)": -16.5, "r²SCAN-D4": -16.2, "ωB97M(2)": -16.8, "CCSD(T)": -17.7}, "spread_across_methods_in_powers_of_ten": 2.5, "in_ωB97M-V": {"set_by": "the products' parting", "ΔH_kJ_per_mol": 323, "log10_of_the_prefactor_of_exp(−ΔH/RT)_per_s": 17.0}}, "300 °C": {"log10_of_the_rate_per_s": {"ωB97M-V": -12.4, "PBE0-D3(BJ)": -10.6, "r²SCAN-D4": -10.3, "ωB97M(2)": -10.8, "CCSD(T)": -11.6}, "spread_across_methods_in_powers_of_ten": 2.1, "in_ωB97M-V": {"set_by": "the products' parting", "ΔH_kJ_per_mol": 322, "log10_of_the_prefactor_of_exp(−ΔH/RT)_per_s": 17.0}}, "400 °C": {"log10_of_the_rate_per_s": {"ωB97M-V": -8.0, "PBE0-D3(BJ)": -6.4, "r²SCAN-D4": -6.2, "ωB97M(2)": -6.6, "CCSD(T)": -7.3}, "spread_across_methods_in_powers_of_ten": 1.8, "in_ωB97M-V": {"set_by": "the products' parting", "ΔH_kJ_per_mol": 321, "log10_of_the_prefactor_of_exp(−ΔH/RT)_per_s": 16.9}}}, "species": [{"species": "MgCp(SMe)", "name": "(cyclopentadienyl)(methanethiolato)magnesium", "formula": "C6H8MgS", "spin": "singlet", "starts_relaxed": {"by the learned potential": 32, "by DFT, until clearly higher": 1}, "in_PBE0-D3(BJ)": {"bonds_to_the_centre": [{"ligand": "Cp", "count": 1, "binds": "by 5 of its 5 possible donor atoms", "distances_Å": {"Mg–C": [2.303, 2.304, 2.306, 2.307, 2.307]}, "sum_of_those_bonds'_orders": 0.29, "ligand's_intrinsic_charge_e": -0.9}, {"ligand": "SMe", "count": 1, "distances_Å": {"Mg–S": 2.292}, "bond_order": 0.54, "relaxed_force_constant_N_per_m": 159, "ligand's_intrinsic_charge_e": -0.7}], "angles_degrees": {"Cp–Mg–S": [179]}, "centre's_charge_e": {"intrinsic": 1.6, "Bader": 1.65}, "dipole_moment_D": 2.3, "highest_filled_level_eV": -6.12, "orbital_gap_eV": 5.47, "zero_point_energy_kJ_per_mol": 322.0, "entropy_at_298_K_J_per_mol_K": 406, "strongest_harmonic_infrared_bands_[cm⁻¹,km/mol]": [[535, 102], [806, 278], [1033, 46], [1478, 12], [3056, 39]], "atoms_Å": "Mg 0.000 0.000 0.000; C -0.077 0.987 -2.079; C -1.333 0.377 -1.842; C -1.127 -1.019 -1.736; C 0.256 -1.272 -1.908; C 0.904 -0.032 -2.121; H 0.097 2.042 -2.228; H -2.283 0.885 -1.776; H -1.893 -1.762 -1.573; H 0.729 -2.242 -1.902; H 1.959 0.110 -2.302; C 0.775 -1.548 2.700; S 0.334 0.170 2.261; H 0.958 -1.570 3.774; H -0.033 -2.245 2.480; H 1.684 -1.876 2.196"}}, {"species": "MgCp", "name": "(cyclopentadienyl)magnesium", "formula": "C5H5Mg", "spin": "doublet", "⟨S²⟩_in_ωB97M-V": 0.75, "starts_relaxed": {"by the learned potential": 24, "by DFT, until clearly higher": 1}, "in_PBE0-D3(BJ)": {"bonds_to_the_centre": [{"ligand": "Cp", "count": 1, "binds": "by 5 of its 5 possible donor atoms", "distances_Å": {"Mg–C": [2.349, 2.349, 2.351, 2.352, 2.353]}, "sum_of_those_bonds'_orders": 0.27, "ligand's_intrinsic_charge_e": -0.94}], "centre's_charge_e": {"intrinsic": 0.94, "Bader": 0.89}, "centre's_intrinsic_spin_population": 0.94, "dipole_moment_D": 0.46, "highest_filled_level_eV": -4.89, "orbital_gap_eV": 2.96, "zero_point_energy_kJ_per_mol": 219.4, "entropy_at_298_K_J_per_mol_K": 295, "strongest_harmonic_infrared_bands_[cm⁻¹,km/mol]": [[383, 48], [802, 247], [1033, 30], [1156, 8], [1470, 5]], "atoms_Å": "Mg 0.000 0.000 0.000; C -0.815 2.184 -0.316; C 0.221 2.251 0.643; C 1.426 1.867 0.013; C 1.135 1.562 -1.337; C -0.250 1.758 -1.540; H -1.852 2.436 -0.150; H 0.114 2.563 1.672; H 2.402 1.834 0.474; H 1.850 1.255 -2.087; H -0.779 1.628 -2.472"}}, {"species": "SMe", "name": "methanethiyl radical", "formula": "CH3S", "smiles": "C[S]", "spin": "doublet", "⟨S²⟩_in_ωB97M-V": 0.753}], "run_times": ["search over shapes, conformers and spins, with the learned potential OrbMol-v2, 3 runs (5 to 16 atoms): 11 to 54 s each on 4 vCPUs (AMD EPYC, Intel Xeon).", "PBE0-D3(BJ) relaxations and vibrations, in our DFT code (16 atoms): 146 s on 8 vCPUs (AMD EPYC).", "single points in four functionals, with PBE0's charges and bond orders, in our DFT code (16 atoms): 78 s on 8 vCPUs (AMD EPYC).", "PBE0-D3(BJ) relaxations and vibrations, in our DFT code, 2 runs (5 to 11 atoms): 32 to 46 s each on 4 vCPUs (AMD EPYC).", "single points in four functionals, with PBE0's charges and bond orders, in our DFT code, 2 runs (5 to 11 atoms): 24 to 67 s each on 4 vCPUs (AMD EPYC).", "CCSD(T) in a triple-zeta basis, and MP2 in a quadruple-zeta one, in our DFT code, 2 runs (11 to 16 atoms): 84 to 242 s each on 16 vCPUs (AMD EPYC).", "CCSD(T) in a triple-zeta basis, and MP2 in a quadruple-zeta one, in our DFT code (5 atoms): 15 s on 4 vCPUs (AMD EPYC).", "PBE0-D3(BJ) single points of the two unrelaxed fragments, in our DFT code (11 atoms): 9 s on 4 vCPUs (AMD EPYC)."]}